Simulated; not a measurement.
{"formula": "Ce6Am4O19", "space_group": "Cm", "property": "relaxed structure and formation energy", "method": {"name": "r²SCAN", "program": "dft", "known_error": "On compounds of Pa to Cm in our tests, with or without rVV10, it missed over 50 measured formation enthalpies by 0.07 to 0.08 eV per atom and 147 volumes by 2.2% on average."}, "notes": ["DFT took every step of the relaxation. No distortion of lower symmetry was looked for, except any that an order of spins or orbitals brings, so the crystal may be unstable against one.", "The values with spin–orbit coupling rest on a further run, with no atom moved and the spins started along c. All the others leave it out. With Pa to Cm we haven't tested the coupling's effect on the formation energy against measurement, and it can differ much between functionals and between programs.", "The hull is built from a list of measured and predicted phases of these elements, in the same method. Most of those were relaxed by a learned potential and then loosely by DFT, which in a few left the potential's cell as it was.", "In our tests the cohesive energies of Th to Cm missed by up to 1 eV per atom.", "The density takes Am's mass number as 243.", "A label such as Ce1 counts that element's sites, in the structure's order.", "The formation energy is relative to fcc Ce, distorted double hcp Am (antiferromagnetic in r²SCAN, unlike the real metal) and O₂ molecules.", "Our list of phases has no other structure of this formula, so none was compared.", "Nearly all the compounds of Am from which the hull is built are copies of like elements' compounds, so a missing competing phase is likelier than usual.", "r²SCAN leaves the 4f electron of trivalent Ce at the Fermi level, which can make an insulator a metal. A partly filled 4f shell has several states in r²SCAN, and a calculation can end in one that is up to 0.1 eV per atom above the lowest.", "A partly filled 5f shell has several states in r²SCAN, and a calculation can end in one that is up to 0.1 eV per atom above the lowest, with another gap and another ranking of the magnetic orders. In our tests against measurement, r²SCAN bound trivalent americium too weakly, by about 0.8 eV for each Am atom, and tetravalent by 0.4. So it can make americium divalent where it really isn't.", "The moments on americium are the spins alone, without the orbital moment. In trivalent americium, the usual kind, the orbital moment cancels the spin, so americium may really have no moment.", "Americium has no stable isotope, so this crystal is radioactive.", "r²SCAN can give a metal moments that are too large, or that the real one lacks, and can choose the wrong order."], "caution": "Some of these results are doubtful; see the notes after them.", "structure": {"cell": {"a": 6.676, "b": 19.258, "c": 6.676, "beta": 109.68}, "sites": [["Ce", "2a", 0, 0, 0], ["Ce", "2a", 0.4724, 0, 0.4733], ["Ce", "4b", 0.0025, 0.1095, 0.4705], ["Ce", "4b", 0.4995, 0.1006, 0.9746], ["Am", "4b", 0.0029, 0.3017, 0.4767], ["Am", "4b", 0.4962, 0.2996, 0.9708], ["O", "2a", 0.1055, 0, 0.3697], ["O", "2a", 0.3669, 0, 0.1075], ["O", "2a", 0.6356, 0, 0.8359], ["O", "4b", 0.0942, 0.0894, 0.8274], ["O", "4b", 0.122, 0.2026, 0.3418], ["O", "4b", 0.1288, 0.3011, 0.8544], ["O", "4b", 0.1441, 0.4099, 0.3775], ["O", "4b", 0.369, 0.1012, 0.6034], ["O", "4b", 0.3714, 0.1919, 0.0934], ["O", "4b", 0.3785, 0.2975, 0.6014], ["O", "4b", 0.3703, 0.3995, 0.1045]], "relaxed_in": "r²SCAN", "before_relaxation": {"source": "a guess, made by putting other elements into another crystal's structure, with its cell estimated from like compounds, by learned potentials and a fit to DFT's volumes", "left_out_as_compressed": true, "compared_with": "the relaxed cell, which is over 3% larger"}}, "values": {"formation_energy_eV_per_atom": -3.506, "energy_above_hull_meV_per_atom": 14, "cohesive_energy_eV_per_atom": 6.51, "band_gap_eV": 0.0, "states_at_fermi_level_per_eV_per_atom": 0.26, "unenhanced_sommerfeld_coefficient_mJ_per_K2_per_mol_of_atoms": 0.62, "density_g_per_cm3": 8.7, "volume_Å3_per_atom": 13.94, "magnetic_order": "ferromagnetic", "kind_of_order_is_decided_in_this_method": false, "net_moment_μB_per_formula_unit": 22.0, "formation_energy_with_spin_orbit_eV_per_atom": -3.55, "band_gap_with_spin_orbit_eV": 0.0, "states_at_fermi_level_with_spin_orbit_per_eV_per_atom": 0.34, "dimensions_of_bonding": 3, "is_polar": true, "nearest_neighbours_Å": {"Ce–O": 2.22, "Am–O": 2.31}, "neighbours": {"Ce1, Ce2 and Ce3": "7 O at 2.25 to 2.38 Å", "Ce4": "8 O at 2.22 to 2.56 Å [CeO₈ cube]", "Am1 and Am2": "8 O at 2.31 to 2.52 Å [AmO₈ cube]", "O1, O2 and O3": "4 Ce at 2.30 to 2.45 Å", "O4 and O7": "3 Ce at 2.28 to 2.56 Å and 1 Am at 2.47 to 2.52 Å", "O5, O6 and O10": "1 Ce at 2.25 to 2.33 Å and 3 Am at 2.31 to 2.40 Å", "O8 and O11": "3 Ce at 2.31 to 2.33 Å and 1 Am at 2.35 to 2.39 Å", "O9": "1 Ce at 2.22 Å and 3 Am (1 at 2.36, 1 at 2.41 and 1 at 2.47 Å)"}, "shortest_distances_of_other_pairs_Å": {"Ce–Ce": 3.64, "Ce–Am": 3.7, "Am–Am": 3.8}, "lowest_mixture_of_other_formulas": [{"formula": "CeO2", "space_group": "Fm-3m", "share_of_atoms": 0.621, "formation_energy_eV_per_atom": -3.718, "structure_is_from": "the Materials Project"}, {"formula": "Am9O16", "space_group": "P-1", "share_of_atoms": 0.215, "formation_energy_eV_per_atom": -3.191, "structure_is_by_analogy": true}, {"formula": "Am7O12", "space_group": "R-3", "share_of_atoms": 0.164, "formation_energy_eV_per_atom": -3.207, "structure_is_by_analogy": true}], "energy_above_that_mixture_meV_per_atom": 14}, "notes_on_the_results": {"notes": ["Two compounds that might be among its lowest competing phases, Ce₅Am₃O₁₂ (structure by analogy, space group I2_12_12_1, with 40 atoms in its primitive cell) and Ce₅Am₁₁O₂₄ (structure by analogy, space group P1, with 40 atoms in its primitive cell), went uncalculated, so the energy above the hull may be too low.", "The states at the Fermi level are averaged over about 0.1 eV. Its bands overlap so little that this average may be what gives it most of them, so they and the Sommerfeld coefficient are only rough.", "Through their 7 O, Ce1 and Ce2 each share edges with 7 Ce and 2 Am, and corners with 3 Ce. Through its 7 O, Ce3 shares edges with 4 Ce and 5 Am, and corners with 3 Ce. Through its 8 O, Ce4 shares edges with 7 Ce and 5 Am. Through its 8 O, each Am shares edges with 6 Ce and 6 Am.", "The relaxed crystal is itself among the listed phases, one built by analogy with a form of Ce₆Th₄O₁₉.", "The magnetic order is undecided, since the lowest states are too close to rank with confidence.", "It has no gap, as the valence and conduction bands overlap, by at least 0.06 eV. r²SCAN puts the filled 5f levels of americium too high and the empty ones too low, which can close a gap, and then makes its magnetic order unreliable. Such salts are usually insulators, so the real crystal may well have a gap.", "With spin–orbit coupling it has no gap, as the valence and conduction bands, of both spins together, touch. Without it there is none, as they overlap by at least 0.06 eV."]}, "run_times": {"relaxation_and_ground_state": ["r²SCAN single point, 26 runs (spin-polarised): from 1.9 min (29 atoms, 32 k-points) to 23 min (58 atoms, 50 k-points, light settings) on 16 vCPUs, summing to 3.4 h.", "r²SCAN relaxation (29 atoms, 100 k-points, spin-polarised, 8 steps): 19 min on 16 vCPUs (Intel Xeon).", "r²SCAN single point with band energies, 4 runs (29 atoms, 240 k-points, spin-polarised): from 3.9 min (bands at 37 k-points) to 13 min (bands at 180 k-points) on 16 vCPUs, summing to 27 min.", "r²SCAN single point with density of states (29 atoms, 60 k-points, 480-point k-mesh for the density of states, spin-polarised): 17 min on 16 vCPUs (Intel Xeon).", "r²SCAN+SOC single point with density of states (29 atoms, 60 k-points, 480-point k-mesh for the density of states): 23 min on 16 vCPUs (AMD EPYC).", "r²SCAN+SOC single point with band energies (29 atoms, 60 k-points, bands at 20 k-points): 18 min on 16 vCPUs (Intel Xeon).", "Together these used 82 vCPU-hours."]}}